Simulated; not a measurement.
{"formula": "Ba3MgTa2O9", "space_group": "P-3m1", "property": "point defect", "of": {"defect": "Mg on Ba's site", "site": ["Ba", "1a", 0, 0, 0]}, "method": {"name": "r²SCAN supercell at one k-point, searched from several starting structures in PBEsol, relaxed in VASP, given its energies by single points in our DFT code, corrected for its size, and set against HSE06's band edges", "program": "VASP 6.6.1 for the supercells' structures, with our DFT code for their energies, our DFT code for the band edges and the permittivity, and pydefect 0.10.1 for the correction", "known_error": "This sort of defect wasn't checked systematically, but donors' levels deeper than 0.1 eV were 0.4 eV from measured ones on average, and anion vacancies' 0.6 eV, and localised holes were up to 0.8 eV too deep; formation energies were 0.5 eV off for Schottky and Frenkel pairs, nearly all in halides, and a like calculation of neutral oxygen vacancies was 0.8 eV off. All those tests but the oxygen vacancies' had VASP's energies for the supercells, and not our DFT code's. The cells weren't relaxed again in our DFT code, which would usually change the energies only slightly. A capture's relaxation and emission peak are more sensitive to that."}, "notes": ["O₂ is taken as no richer than at 1000 K and 1 bar, and all else is at 0 K.", "An electron that might trap itself beside it wasn't sought. Only the nearest neighbours are listed, so longer bonds may be left out. In such a compound of Ta, HSE06's gap may be too wide as well as too narrow, and the levels' depths err with it. The edges' error also passes into the formation energies of charged states, and of those with a shallow or localised carrier.", "The remaining notes are on the crystal's structure and ground state.", "In a wide-gap oxide of Ti, V, Nb, Ta, Mo or W, the gap in r²SCAN is typically 0 to 15% below the measured edge of absorption, by our tests."], "structure": {"cell": {"a": 5.781, "c": 7.103}, "sites": [["Ba", "1a", 0, 0, 0], ["Ba", "2d", "1/3", "2/3", 0.3363], ["Mg", "1b", 0, 0, 0.5], ["Ta", "2d", "1/3", "2/3", 0.823], ["O", "3e", 0.5, 0, 0], ["O", "6i", 0.1719, 0.8281, 0.6752]], "relaxed_in": "r²SCAN", "starting_structure": "a measured one from the Crystallography Open Database"}, "values": {"host_band_gap_eV": 4.86, "stable_charges": [1, 0], "transition_levels": [{"charges": "+1/0", "above_valence_band_eV": 0.79, "below_conduction_band_eV": 4.07, "kind": "hole localised at the defect"}], "formation_energy_with_fermi_level_at_valence_band_top_eV": {"+2": null, "+1": 1.14, "0": 1.92}, "formation_energy_with_fermi_level_in_mid_gap_eV": 1.92, "growth_for_these_energies": {"favours_the_defect": "most", "chemical_potentials_from_elements_at_0_K_eV": {"Mg": -4.85, "Ba": -5.91}, "in_equilibrium_with": ["solid Mg₄Ta₂O₉ from the Materials Project"]}, "opposite_growth": {"chemical_potentials_from_elements_at_0_K_eV": {"Mg": -1.42, "Ba": -0.24}, "in_equilibrium_with": ["solid Ba₄Ta₂O₉ from the Materials Project"], "adds_to_formation_energy_eV": 2.25}, "unpaired_electrons": {"+1": 1, "0": 0}, "capture_of_a_carrier": {"charge_before": 1, "captures": "electron", "zero_phonon_line_eV": 4.07, "relaxation_energy_eV": 1.26, "mean_phonon_energy_meV": 53, "huang_rhys_factor": 23.8, "classical_barrier_to_nonradiative_capture_eV": 1.57, "emission_peak_if_radiative_eV": 2.81, "emission_width_at_300_K_eV": 0.69}}, "ground_state": {"method": "r²SCAN", "program": "our DFT code", "energy_above_hull_meV_per_atom": 0, "magnetic_order": "none"}, "notes_on_the_results": {"notes": ["Charges from +2 to −2 were calculated, in a supercell of 90 atoms whose images lie 10.0 Å apart. There, at one mean-value k-point, away from Γ, VASP relaxed 19 defect structures with PBEsol, and then, with r²SCAN, the best at each charge that the defect held. A relaxation stops, often at its first step in the second functional, once it is predicted to gain under 4 meV more in the first or 8 meV in the second, and that gain is counted. One that runs out of steps may have up to 50 meV left. The size correction (after Kumagai and Oba) uses a static permittivity of 23 to 30 by axis. Of two sites it is on the one that is lowest at a charge of 0, by 0.02 eV in PBEsol. Its other charges were started only there, and on another site its levels may differ.", "Aligned by the mean electrostatic potential, HSE06's valence-band top lies 0.75 eV below r²SCAN's, and its conduction-band bottom 0.28 eV above r²SCAN's, whose gap is 3.83 eV with the supercell's settings. These values leave out spin–orbit coupling, which narrows the ground state's gap by 0.09 eV. Unless it is said below, a deep level stays put while those edges move, so its depth changes by that edge's shift.", "The formation energies and levels are from single points in our DFT code with r²SCAN, at the same k-point, on the structures that VASP relaxed: the perfect cell's and the defect's at charges of +2 and 0, and also as the trapped hole distorts it. The elements' energies are our DFT code's too, as the chemical potentials are. The structures, the spins, the orbitals that decide which states count and the relaxation that follows a capture are VASP's. So are r²SCAN's own gap and band edges above, and the energy by which the perfect crystal traps a carrier, which therefore compares only roughly with the energies here.", "At the level (+1/0) the hole is localised on a single O (one with 3 Ba, 1 Mg and 1 Ta neighbours). Its energy is taken from the orbital that it empties, in the distorted cell with that orbital filled, since r²SCAN would spread it out, and moves with the valence-band top from r²SCAN to HSE06.", "At a charge of 0, it has 5 O at 2.04 to 3.06 Å, where Ba had 12 O at 2.88 Å (of which 7 O are now 3.15 to 3.84 Å away), and lies 1.1 Å off the site. At a charge of +1 the defect has the localised hole. 73% of its orbital is on one O, with 10% on another O nearby. The first O's bond to Ta, of 1.92 Å, lengthens by 0.18 Å, its bond to Mg, of 2.08 Å, lengthens by 0.02 Å, and its 3 bonds to Ba, of 2.81 to 2.90 Å, change by between −0.01 and +0.09 Å.", "At a charge of +2 it or the atoms near it can rearrange, but the best such structure that was found didn't come out stable: it has 7 O at 2.12 to 2.95 Å, where Ba had 12 O at 2.88 Å (of which 5 O are now 3.33 to 3.68 Å away), and lies 0.8 Å off the site, and 2 O atoms have moved 0.8 Å towards the defect's site, and two O have formed a bond of 1.56 Å.", "At a charge of +1 the defect can capture an electron from the conduction-band bottom, which frees 4.07 eV. The atoms then move, by 2.9 amu^½ Å in mass-weighted distance, and give 1.26 eV to phonons, so the emission peaks at 2.81 eV. Of that relaxation, 0.33 eV is the correction for the cell's size, mostly for the ions' polarisation beyond it. The motion and its forces are only those within the cell. By the forces that set off that motion, the phonons' mean energy is 53 meV, and so the Huang–Rhys factor is 24. That makes the band 0.61 eV wide at half its height in the cold, and 0.69 eV at 300 K. The two states' parabolas cross 1.6 eV up, which is the classical barrier to capture without light. Any error in HSE06's gap passes into these energies. Stiff modes rule the phonons' mean energy, so the Huang–Rhys factor is a lower bound. In our tests in GaN, this method's emission peaks were 0.15 to 0.9 eV too low.", "By this method a hole also traps itself in the perfect crystal, by 0.50 eV, so no more than the rest of its depth binds it to the defect.", "With two or more holes, this defect may have a lower structure than the search found, since the atoms around it can then bond or move in more ways than were tried. So the values that this is likeliest to change aren't given, and the others are for the structures that were found."]}, "run_times": {"this_property": ["Our DFT code, r²SCAN single point (15 atoms, 4×4×4 k-mesh): 9 s on 4 vCPUs (AMD EPYC).", "Our DFT code, HSE06 single point with band energies (15 atoms, 36 k-points, bands at 1 k-point): 26 s on 16 vCPUs (AMD EPYC).", "Our DFT code, r²SCAN single point with band energies (15 atoms, 100 k-points, bands at 4 k-points): 12 s on 4 vCPUs (AMD EPYC).", "Our DFT code, r²SCAN DFPT Γ-point phonons, permittivity and Born charges with their ground state (15 atoms, 4×4×4 k-mesh, further k-points of its own for the field's response): 30 s on 16 vCPUs (AMD EPYC).", "pydefect, finite-size charge corrections, 29 runs: 2 to 5 s each on 4 vCPUs, summing to 87 s.", "Our DFT code, r²SCAN single point, 4 runs (90 atoms, 1 k-point): from 27 s to 38 s (charged cell) on 4 vCPUs (Intel Xeon), summing to 2.2 min.", "Our DFT code, r²SCAN single point with band energies (15 atoms, 100 k-points, bands at 16 k-points): 11 s on 4 vCPUs (Intel Xeon).", "Its runs, timed or not, include those on the perfect crystal, and any on an element, but not those behind its hull of competing phases."]}}